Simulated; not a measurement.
{"material": "amorphous Si₅₄La₄₀B₆ oxide", "nominal_atomic_percent": {"B": 2.17, "La": 14.44, "O": 63.9, "Si": 19.49}, "how_its_cells_were_made": "The learned potential PET-MAD-S 1.6 cooled 6 melts of about 97 atoms (starting temperature 4200 to 4500 K) at 110 to 120 K/ps, with its pressure corrected to DFT's, to 45% of their starting temperature, and then to 300 K in a few ps. VASP, in r²SCAN+rVV10 without spin, then relaxed each glass's atoms and volume at 0 K. Springs kept the hot anions from pairing. So fast a quench leaves more disorder than a real glass has, and the composition may really crystallise or unmix.", "cell": "Number 3 of 6. One cell's values scatter about the glass's.", "atoms_in_the_cell": {"B": 2, "La": 14, "O": 62, "Si": 19}, "structure": {"method": "A learned potential's quench, last relaxed in r²SCAN+rVV10 by our DFT code.", "cubic_cell_side_angstrom": 10.932, "positions_angstrom": {"B": [[2.37, 8.82, 0.42], [0.17, 10.11, 0.35]], "La": [[8.32, 7.63, 0.89], [0.66, 5.07, 1.45], [0.63, 1.91, 9.57], [3.91, 4.55, 7.66], [9.77, 10.74, 5.41], [4.61, 0.57, 8.17], [8.19, 10.58, 9.29], [1.24, 6.23, 9.1], [8.29, 2.71, 3.45], [9.5, 6.77, 4.89], [5.03, 7.69, 9.29], [4.36, 7.13, 2.01], [4.23, 3.21, 2.95], [5.71, 0.06, 4.55]], "O": [[1.59, 0.08, 4.72], [5.72, 10.78, 1.64], [5.5, 2.99, 0.42], [6.66, 1.5, 9.52], [0.97, 8.69, 8.82], [8.07, 3.49, 10.51], [3.59, 1.79, 5.73], [3.88, 0.93, 0.05], [3.84, 2.74, 9.18], [7.61, 1.59, 1.14], [5.53, 10.05, 10.0], [2.2, 7.48, 0.44], [1.48, 3.86, 8.06], [0.05, 4.82, 3.76], [1.8, 9.03, 2.9], [10.3, 1.48, 3.67], [5.78, 5.05, 2.52], [7.96, 9.96, 0.67], [3.51, 9.28, 8.35], [8.17, 8.82, 5.7], [10.47, 0.1, 10.53], [3.48, 7.68, 5.02], [1.89, 4.42, 5.64], [8.61, 1.97, 5.76], [9.84, 9.88, 7.66], [7.79, 6.54, 6.78], [10.45, 7.19, 7.38], [10.77, 7.1, 2.37], [2.61, 5.34, 3.18], [7.89, 4.8, 4.36], [0.92, 2.06, 6.18], [5.94, 5.59, 8.28], [3.7, 0.16, 3.25], [7.81, 0.09, 3.26], [9.57, 8.28, 9.77], [3.7, 9.26, 0.74], [5.66, 8.16, 6.41], [7.65, 6.98, 3.13], [10.5, 9.45, 1.41], [1.13, 6.81, 4.99], [8.44, 5.68, 9.24], [7.19, 8.57, 8.37], [5.6, 6.16, 4.75], [10.33, 8.98, 4.04], [9.62, 2.03, 8.23], [2.58, 6.61, 7.2], [2.95, 3.32, 0.8], [1.83, 0.3, 8.17], [5.92, 7.36, 0.47], [3.4, 5.73, 9.45], [6.15, 0.14, 6.76], [6.02, 2.25, 3.72], [1.32, 0.53, 2.14], [10.66, 4.35, 10.04], [7.77, 3.9, 7.4], [1.71, 9.06, 6.43], [5.38, 8.6, 3.71], [1.85, 2.45, 3.73], [10.2, 4.03, 6.53], [0.15, 2.82, 1.53], [9.22, 5.44, 0.87], [1.51, 9.82, 0.1]], "Si": [[0.6, 1.87, 2.73], [2.19, 7.58, 5.99], [0.19, 8.63, 2.68], [5.08, 7.69, 4.98], [1.47, 5.32, 4.33], [9.11, 4.7, 10.37], [2.2, 10.59, 3.22], [2.11, 1.58, 5.16], [7.35, 0.05, 1.72], [4.73, 10.5, 0.39], [2.0, 9.65, 7.97], [7.49, 5.41, 7.94], [6.93, 2.41, 10.8], [3.99, 2.58, 10.77], [10.3, 8.48, 8.34], [6.78, 5.71, 3.63], [9.01, 2.91, 7.01], [7.27, 8.15, 6.84], [0.83, 3.62, 6.62]]}}, "density": {"method": "The volume that VASP's r²SCAN+rVV10 gave after the learned potential's quench.", "known_error": "It was 4% from the measured density (root mean square) in 45 oxide glasses and dense films.", "g_per_cm3": 4.44}, "thermal_conductivity": {"method": "Calculated by the harmonic theory of Allen and Feldman, in r²SCAN+rVV10 without spin, by our plane-wave PAW DFT code. That relaxed the cell's atoms again at its volume, to 0.003 eV/Å, and found its force constants by perturbation theory, at 500 eV and Γ. They were interpolated to 4×4×4 wavevectors, with the long-ranged forces of the Born charges. A mode's diffusivity sums its couplings to the others by the heat flux, and we gave that sum's delta function a Gaussian's standard deviation of 1.3 meV, which is four spacings of the lower half of the modes. The modes have Bose–Einstein statistics, and the structure is frozen at every temperature. Anharmonicity, the long free paths of sound waves, any electrons' heat and a film's interfaces are left out.", "known_error": "It usually reads low, and it failed its check on films. For about 55 bulk oxide glasses at room temperature, it gave a median 0.8 of the measured value, and 0.65 to 1.1 for eight in ten. About a quarter of those were measured as diffusivities, which we multiplied by our own heat capacities. For 19 oxide and nitride films the median was 0.8 too, but that range was 0.5 to 1.6, and it predicted the changes between one laboratory's films no better than assuming none. In–Zn and In–Ga–Zn oxides read 0.45 to 0.75, and no oxide of Hf or Zr could be checked. Other temperatures are nearly unchecked, and the cold values can be much lower still, as Si₃N₄'s was at 100 K.", "at_300_k_w_per_m_k": 0.692, "along_x_y_and_z_at_300_k_w_per_m_k": [0.726, 0.707, 0.644], "by_temperature_w_per_m_k": {"100 K": 0.389, "150 K": 0.507, "200 K": 0.59, "250 K": 0.649, "300 K": 0.692, "400 K": 0.751, "500 K": 0.787, "600 K": 0.81}}, "dielectric_response": {"method": "Perturbation theory in r²SCAN+rVV10 by our DFT code, on a shifted 2×2×2 mesh, with the ions' part from the harmonic modes at Γ. One soft mode can dominate that part in a cell.", "known_error": "These weren't themselves checked against measurements. In 356 oxide cells both constants were a median 2% above those of a method in VASP, whose static constant erred by about 25% against measured oxides. That one was 1.6 to 1.8 times too high for five of nine films with much La or Zr, and only 0.4 to 0.6 of the four highest measured constants, those of Nb₂O₅, SrTa₂O₆, LaLuO₃ and a bismuth borate.", "electronic_dielectric_constant": 3.21, "static_dielectric_constant": 15.0, "mean_born_charges_e": {"B": 2.45, "La": 4.04, "O": -1.98, "Si": 3.24}}, "run_times": ["r²SCAN+rVV10 relaxation, perturbation theory with a field and Allen–Feldman sums in our DFT code (97 atoms): 452 s on 16 vCPUs (AMD EPYC)."]}